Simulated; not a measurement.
{"conductor": "Ru (hcp)", "grain_boundary": "asymmetric 22° boundary (10 -9 -1 7)/(5 -11 6 7)", "guest": "C", "series": ["One C atom in each repeat of the asymmetric 22° boundary (10 -9 -1 7)/(5 -11 6 7) of Ru (hcp)"], "method_of_the_energies": "Plane-wave PAW DFT in our DFT code, at 0 K, without vibrations or spin–orbit coupling. The periodic cell has 272 atoms, and two boundaries about 16 Å apart, which an inversion makes alike. r²SCAN relaxed its atoms (to 0.015 eV/Å, on a coarser mesh, and without the program's test for saddles) and its third vector. The energies are single points on a mesh of 18 k-points in the whole zone, in a single layer along the normal, with a Gaussian smearing of 0.15 eV extrapolated to none, and with the search for lower electronic states on. Those in PBEsol and RPBE are on r²SCAN's structures, scaled evenly to each method's own bulk volume. The plane waves fade out smoothly around 540 eV in r²SCAN, 510 eV in PBEsol and 510 eV in RPBE. The segregation energy is the cost of moving the guest to the boundary from the perfect crystal, so a negative one favours the boundary. In the perfect crystal the guest has the lowest of 3 forms that r²SCAN relaxed, in holes that a learned potential proposed or in an atom's place. That cell is fixed, and has 144 sites and 66 k-points. Any of the host's atoms that are gained or lost count at the bulk's energy. The clean boundary has the same cutoffs and k-points.", "method_of_the_resistance": "Landauer transmission at zero bias between two semi-infinite perfect crystals, from plane-wave PAW DFT in our DFT code, in r²SCAN, PBEsol and LAK (the meta-GGA of Lebeda, Aschebrock and Kümmel), all on one structure. The junction's potential comes from a slab of 400 atoms, with about 15 Å or more of each crystal, k-points that span 38 Å or more, a Gaussian smearing of 0.1 eV and no search for lower electronic states. Each crystal's potential comes from a bulk run of its own. The plane waves fade out smoothly around 540 eV in r²SCAN, 510 eV in PBEsol and 570 eV in LAK. The conductance per area, G, is averaged over the electrons' energies at 300 K, with the atoms at rest, and is summed over 50 inequivalent k-points in r²SCAN, on a fixed mesh of 12×8. With G₁ and G₂ the perfect crystals' ballistic conductances, the specific resistance is 1/G − (1/G₁ + 1/G₂)/2, a formula that takes the arriving electrons' directions to be randomised. 1 fΩ m² is 10⁻¹⁵ Ω m². The junction is one boundary of the periodic cell, cut midway to the next on each side, and not relaxed again. The program's second, refined self-consistent run was left out.", "structure_found_by": "The clean boundary is the lowest that r²SCAN relaxed after a search on learned potentials. The learned potential PET-MAD relaxed one C atom in each of 159 of the boundary's holes, which gave 101 unlike sites that lie within 4 Å of its plane and beside a disturbed atom. This series takes that potential's three lowest, and others spread evenly over its ranks. This one was number 2 from the lowest, and r²SCAN relaxed it, with no annealing. The guests repeat with the cell.", "tests": "For three lone O and C atoms at such boundaries in Ru and Cu, finer meshes at the boundary changed the segregation energy by at most 0.025 eV (2.5%). A finer sum over k-points, with 15 Å of each crystal in place of 11, changed the added resistance by at most 3% of itself. Thicker grains weren't tested with a guest. Without one, grains about 1.7 times as thick changed the resistance by 7% in MoSi2, by 4% in Cu and by under 2% in seven other conductors. On 15 ordered grain boundaries in 11 conductors, 25 Å of each crystal in the slab changed the resistance by at most 0.5%. As a second code, SIESTA with TBtrans repeated 21 of our smaller general boundaries and faults in PBEsol, on the same structures and by the same formula. Of those, 9 had guests, and all were drawn at random. Our DFT code's whole resistance differed from SIESTA's by a median 0.9%, and by at most 19%.", "lab_check": "We found no usable measurement of what a known amount of an impurity adds to a boundary's resistance. On elemental metals' clean boundaries this method missed its lab check, as in earlier studies, since real polycrystals resisted up to several times as much. These energies haven't been compared with measurements.", "geometry": {"chosen": "At random, from the boundaries with unlike planes on the two sides that fit a small periodic cell, are turned by over 15° and lie over 10° from a symmetric one. It stands for a general boundary, but isn't a draw from a real film's.", "lower grain": {"plane": "(10 -9 -1 7)", "along_x": "[-1 -4 5 -3]"}, "upper grain": {"plane": "(5 -11 6 7)", "along_x": "[-4 -1 5 -3]"}, "disorientation_deg": 22, "that_smallest_equivalent_rotation's_axis_from_the_boundary's_normal_deg": 68, "largest_strain_of_either_grain_in_the_plane_percent": 0.0, "r²SCAN_lattice_constants_A": [2.704, 2.704, 4.262]}, "doubts": ["Some of these results are doubtful; see the notes after them."], "guests_per_nm2": 0.84, "segregation_energy_eV": {"r²SCAN": -1.8, "PBEsol": -1.85, "RPBE": -1.59}, "resistance": {"r²SCAN": {"specific_resistance_fOhm_m2": 0.643, "conductance_per_fOhm_m2": 0.7863, "perfect_crystal's_ballistic_conductance_per_fOhm_m2": {"lower grain": 1.57, "upper grain": 1.61}, "percent_of_channels_reflected": {"lower grain": 49.9, "upper grain": 51.1}, "percent_that_must_reflect_for_want_of_a_channel_at_the_same_wavevector_of_this_cell": {"lower grain": 2.0, "upper grain": 4.0}, "change_in_the_resistance_on_every_other_k_point_percent": -0.1}, "PBEsol": {"specific_resistance_fOhm_m2": 0.648, "conductance_per_fOhm_m2": 0.7805, "perfect_crystal's_ballistic_conductance_per_fOhm_m2": {"lower grain": 1.56, "upper grain": 1.6}, "percent_of_channels_reflected": {"lower grain": 50.0, "upper grain": 51.2}, "percent_that_must_reflect_for_want_of_a_channel_at_the_same_wavevector_of_this_cell": {"lower grain": 2.0, "upper grain": 5.0}, "change_in_the_resistance_on_every_other_k_point_percent": -0.1}, "LAK": {"specific_resistance_fOhm_m2": 0.643, "conductance_per_fOhm_m2": 0.7866, "perfect_crystal's_ballistic_conductance_per_fOhm_m2": {"lower grain": 1.57, "upper grain": 1.61}, "percent_of_channels_reflected": {"lower grain": 50.0, "upper grain": 51.2}, "percent_that_must_reflect_for_want_of_a_channel_at_the_same_wavevector_of_this_cell": {"lower grain": 2.0, "upper grain": 4.0}, "change_in_the_resistance_on_every_other_k_point_percent": 0.1}}, "its_range_across_methods_as_percent_of_their_mean": 0.9, "resistivity_that_one_such_boundary_across_a_line_every_10_nm_would_add_uOhm_cm": {"r²SCAN": 6.43, "PBEsol": 6.48, "LAK": 6.43}, "the_clean_boundary": {"r²SCAN_energy_J_m2": 2.03, "specific_resistance_fOhm_m2": {"r²SCAN": 0.662, "PBEsol": 0.668, "LAK": 0.664}}, "added_resistance": {"fOhm_m2": {"r²SCAN": -0.02, "PBEsol": -0.019, "LAK": -0.021}, "as_percent_of_the_clean": {"r²SCAN": -3.0, "PBEsol": -2.9, "LAK": -3.1}, "agreement": "Every method has the resistance fall.", "fOhm_m2_on_every_other_k_point": {"r²SCAN": -0.018, "PBEsol": -0.017, "LAK": -0.019}}, "the_boundary": {"about": "In r²SCAN, against the perfect crystal with as many atoms. An atom is disturbed if its dozen or so nearest neighbours lie, as a root mean square, over 0.26 Å from their places on either side. Those counts, the distances and the holes are of the host's atoms alone. A guest's neighbours reach to 1.25 times its shortest bond to another element, allowing for the atoms' sizes.", "guests": [{"height_over_the_boundary's_plane_A": 0.8, "neighbours_A": [["Ru", 1.95], ["Ru", 2.04], ["Ru", 2.13], ["Ru", 2.14], ["Ru", 2.15]], "Voronoi_volume_A3": 9.9, "Bader_charge_e": -0.78}], "the_guest_in_the_bulk": {"sort": "an added atom", "neighbours_A": [["Ru", 2.0], ["Ru", 2.0], ["Ru", 2.0], ["Ru", 2.0], ["Ru", 2.0], ["Ru", 2.0]], "Voronoi_volume_A3": 8.0, "Bader_charge_e": -0.9}, "farthest_that_a_host_atom_moved_A": 1.39, "with_the_guests": {"repeat's_area_A2": 118.5, "excess_volume_A3_per_A2": 0.29, "disturbed_atoms_per_nm2": 32.9, "thickness_of_their_layer_A": 5.2, "change_in_pairs_within_3.24_A_per_nm2": {"Ru–Ru": -15.2}, "shortest_distances_A": {"Ru–Ru": {"here": 2.39, "in_the_bulk": 2.64}}, "roomiest_hole's_distance_to_its_atoms_A": {"here": 2.11, "in_the_bulk": 1.89}}, "clean": {"repeat's_area_A2": 118.5, "excess_volume_A3_per_A2": 0.27, "disturbed_atoms_per_nm2": 32.1, "thickness_of_their_layer_A": 5.0, "change_in_pairs_within_3.24_A_per_nm2": {"Ru–Ru": -13.5}, "shortest_distances_A": {"Ru–Ru": {"here": 2.38, "in_the_bulk": 2.64}}, "roomiest_hole's_distance_to_its_atoms_A": {"here": 2.12, "in_the_bulk": 1.89}}}, "structure": {"repeat_in_the_plane_A": [[8.3278, 0.0, 0.0], [3.4715, 14.2352, 0.0]], "lower_crystal": {"fills_the_heights_below_A": 0.0, "vectors_A": [[-8.3278, 0.0, 0.0], [-3.4715, -14.2352, 0.0], [-2.1951, 1.5626, 0.2277]], "atoms_A": [["Ru", 7.543, 6.262, -2.372], ["Ru", 6.891, 5.02, -0.133]]}, "atoms_between_A": [["Ru", 4.887, 9.239, 0.143], ["Ru", 4.694, 6.6, 0.148], ["Ru", 2.49, 8.162, 0.335], ["Ru", 2.691, 10.816, 0.346], ["Ru", 8.632, 9.692, 0.453], ["Ru", 8.865, 12.311, 0.501], ["Ru", 6.441, 11.277, 0.754], ["Ru", 6.641, 13.917, 0.836], ["Ru", 4.229, 12.85, 1.058], ["Ru", 1.011, 1.254, 1.162], ["Ru", 6.938, 0.095, 1.168], ["Ru", 7.166, 2.775, 1.255], ["Ru", 4.726, 1.72, 1.474], ["Ru", 4.928, 4.349, 1.525], ["Ru", 2.536, 3.294, 1.822], ["Ru", 2.735, 5.903, 1.85], ["Ru", 8.83, 7.518, 1.861], ["Ru", 8.647, 4.846, 1.938], ["Ru", 6.679, 9.01, 2.095], ["Ru", 6.443, 6.388, 2.101], ["Ru", 4.437, 10.63, 2.395], ["Ru", 4.282, 7.98, 2.406], ["Ru", 10.343, 9.561, 2.556], ["Ru", 8.204, 11.02, 2.676], ["Ru", 8.41, 13.659, 2.724], ["Ru", 10.593, 12.184, 2.73], ["Ru", 5.959, 12.696, 3.044], ["Ru", 2.783, 1.074, 3.198], ["Ru", 6.548, 1.418, 3.304], ["Ru", 0.389, 0.025, 3.478], ["Ru", 8.898, 2.621, 3.487], ["Ru", 6.696, 4.14, 3.511], ["Ru", 4.378, 3.06, 3.758], ["Ru", 4.518, 5.666, 3.85], ["Ru", 2.202, 7.397, 3.928], ["Ru", 8.211, 6.345, 4.055], ["Ru", 6.195, 10.428, 4.265], ["Ru", 2.064, 4.666, 4.286], ["Ru", 6.067, 7.742, 4.295], ["Ru", 8.41, 8.934, 4.467], ["Ru", 3.573, 9.643, 4.633], ["Ru", 7.976, 12.258, 4.82], ["Ru", 4.105, 12.167, 4.893], ["Ru", 4.792, 0.681, 4.983], ["Ru", 5.839, 14.039, 5.432], ["Ru", 6.869, 2.384, 5.479], ["Ru", 10.073, 11.341, 5.492], ["Ru", 3.905, 7.387, 5.693], ["Ru", 2.982, 2.37, 5.803], ["Ru", 7.565, 4.839, 5.839], ["C", 3.127, 4.5, 5.911], ["Ru", 10.602, 14.027, 5.994], ["Ru", 9.582, 6.568, 6.253], ["Ru", 5.704, 9.076, 6.309], ["Ru", 5.079, 4.07, 6.331], ["Ru", 6.207, 11.667, 6.55], ["Ru", 0.688, 1.532, 6.572], ["Ru", 10.222, 9.04, 6.609], ["Ru", 5.914, 6.522, 6.906], ["Ru", 8.193, 13.348, 7.04], ["Ru", 1.402, 4.091, 7.091], ["Ru", 3.808, 10.753, 7.118], ["Ru", 7.876, 8.242, 7.331], ["Ru", 5.349, 1.601, 7.374], ["Ru", 4.428, 13.296, 7.483], ["Ru", 3.431, 5.754, 7.627], ["Ru", 8.42, 10.793, 7.747], ["Ru", 7.321, 3.254, 7.908], ["Ru", 2.937, 0.746, 8.008], ["Ru", 4.047, 8.307, 8.111], ["Ru", 10.392, 12.471, 8.189], ["Ru", 8.026, 5.796, 8.291], ["Ru", 3.609, 3.256, 8.456], ["Ru", 6.04, 10.016, 8.61], ["Ru", 7.534, 0.755, 8.629], ["Ru", 9.995, 7.461, 8.747], ["Ru", 6.659, 12.525, 8.976], ["Ru", 5.601, 4.947, 8.976], ["Ru", 10.615, 9.997, 9.127], ["Ru", 1.183, 2.438, 9.147], ["Ru", 6.258, 7.472, 9.377], ["Ru", 8.627, 14.21, 9.445], ["Ru", 1.86, 4.967, 9.609], ["Ru", 4.252, 11.688, 9.644], ["Ru", 8.223, 9.178, 9.847], ["Ru", 5.805, 2.495, 9.864], ["Ru", 4.895, 14.214, 10.038], ["Ru", 3.847, 6.674, 10.128], ["Ru", 8.855, 11.694, 10.25], ["Ru", 7.787, 4.17, 10.357], ["Ru", 3.394, 1.66, 10.546], ["Ru", 4.488, 9.213, 10.564], ["Ru", 10.813, 13.391, 10.747], ["Ru", 8.448, 6.704, 10.764], ["Ru", 4.049, 4.178, 10.971], ["Ru", 6.455, 10.902, 11.053], ["Ru", 8.003, 1.677, 11.184], ["Ru", 2.084, 8.395, 11.256], ["Ru", 7.097, 13.43, 11.447], ["Ru", 6.032, 5.879, 11.469], ["Ru", 2.723, 10.923, 11.656], ["Ru", 1.647, 3.374, 11.69], ["Ru", 6.687, 8.411, 11.888], ["Ru", 5.598, 0.876, 11.934], ["Ru", 2.299, 5.905, 12.121], ["Ru", 4.691, 12.604, 12.148], ["Ru", 6.253, 3.403, 12.353], ["Ru", 8.653, 10.105, 12.373], ["Ru", 1.869, 0.892, 12.557], ["Ru", 4.274, 7.594, 12.619], ["Ru", 9.296, 12.628, 12.788], ["Ru", 8.224, 5.093, 12.844], ["Ru", 4.923, 10.127, 13.042], ["Ru", 3.841, 2.581, 13.057], ["Ru", 8.875, 7.624, 13.26], ["Ru", 7.793, 0.082, 13.278], ["Ru", 4.498, 5.11, 13.478], ["Ru", 6.892, 11.816, 13.53], ["Ru", 8.445, 2.608, 13.702], ["Ru", 2.516, 9.31, 13.749], ["Ru", 4.069, 0.107, 13.943], ["Ru", 6.468, 6.804, 13.976], ["Ru", 3.164, 11.837, 14.163], ["Ru", 2.089, 4.297, 14.197], ["Ru", 7.118, 9.332, 14.393], ["Ru", 6.039, 1.795, 14.432], ["Ru", 2.743, 6.827, 14.623], ["Ru", 5.132, 13.524, 14.657], ["Ru", 6.69, 4.323, 14.849], ["Ru", 9.087, 11.021, 14.881], ["Ru", 2.312, 1.815, 15.069], ["Ru", 4.712, 8.519, 15.123], ["Ru", 9.735, 13.545, 15.297], ["Ru", 8.663, 6.013, 15.344], ["Ru", 5.362, 11.049, 15.542], ["Ru", 4.281, 3.503, 15.564]], "upper_crystal": {"fills_the_heights_above_A": 15.663, "vectors_A": [[-8.3278, 0.0, 0.0], [-3.4715, -14.2352, 0.0], [-4.3766, -2.5046, 0.2277]], "atoms_A": [["Ru", 10.842, 9.309, 13.747], ["Ru", 9.312, 8.538, 15.758]]}}, "notes_on_the_results": {"doubts": ["The host has changed its form, which the added resistance includes. With the guests taken out again, r²SCAN relaxes it to 0.06 eV a repeat below the clean form, where it has 0.66 fΩ m² against the clean form's 0.662. ", "In r²SCAN, PBEsol and LAK: a crystal's potential in the slab strays from its bulk's by over 0.15 eV somewhere, so the slab may be too short."]}, "run_times": ["relaxations of the guest in the boundary's holes, on the learned potential PET-MAD (272 atoms): 782 s on 32 vCPUs (Intel Xeon).", "r²SCAN relaxation of the boundary with its guest, in our DFT code (272 atoms): 30 s on one H200.", "r²SCAN single points of the grains' perfect crystals, in our DFT code, 2 runs (2 atoms): 7 to 12 s each on one H200.", "r²SCAN relaxation of the clean boundary, in our DFT code (270 atoms): 11 s on one H200.", "relaxations of the guest in the perfect crystal's holes, on the learned potential PET-MAD (145 atoms): 63 s on 16 vCPUs (Intel Xeon).", "r²SCAN relaxation of the guest in the perfect crystal, in our DFT code, 3 runs (144 to 145 atoms): 190 to 307 s each on 16 vCPUs (AMD EPYC).", "r²SCAN single point of the perfect supercell, in our DFT code (144 atoms): 56 s on 16 vCPUs (AMD EPYC).", "r²SCAN single point of the guest in the perfect crystal, in our DFT code (145 atoms): 96 s on one H200.", "r²SCAN single point of the perfect supercell, in our DFT code (144 atoms): 72 s on one H200.", "PBEsol relaxation of the bulk, in our DFT code (2 atoms): 8 s on 16 vCPUs (AMD EPYC).", "PBEsol single point of the guest in the perfect crystal, in our DFT code (145 atoms): 54 s on one H200.", "PBEsol single point of the perfect supercell, in our DFT code (144 atoms): 40 s on one H200.", "RPBE relaxation of the bulk, in our DFT code (2 atoms): 9 s on 16 vCPUs (AMD EPYC).", "RPBE single point of the guest in the perfect crystal, in our DFT code (145 atoms): 67 s on one H200.", "RPBE single point of the perfect supercell, in our DFT code (144 atoms): 44 s on one H200.", "r²SCAN single point of the bicrystal with its guests, in our DFT code (272 atoms): 166 s on one H200.", "PBEsol single point of the bicrystal with its guests, in our DFT code (272 atoms): 91 s on one H200.", "PBEsol single points of the grains' perfect crystals, in our DFT code (2 atoms): 11 s on one H200.", "RPBE single point of the bicrystal with its guests, in our DFT code (272 atoms): 96 s on one H200.", "RPBE single points of the grains' perfect crystals, in our DFT code (2 atoms): 26 s on one H200.", "r²SCAN single point of the bicrystal, in our DFT code (270 atoms): 165 s on one H200.", "PBEsol single point of the bicrystal, in our DFT code (270 atoms): 92 s on one H200.", "RPBE single point of the bicrystal, in our DFT code (270 atoms): 92 s on one H200.", "r²SCAN transmission in our DFT code, 3 runs (399 to 400 atoms): 454 to 1,405 s each on one H200.", "PBEsol transmission in our DFT code, 2 runs (399 to 400 atoms): 399 to 405 s each on one H200.", "LAK transmission in our DFT code, 2 runs (399 to 400 atoms): 497 to 567 s each on one H200.", "r²SCAN relaxation of the boundary with its guests taken out again, in our DFT code (270 atoms): 29 s on one H200."]}